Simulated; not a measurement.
{"film": "Mo", "face": "Mo(321)", "precursor": "MoCp(CO)2(NO)", "co_reactants": ["H2O"], "abbreviations": {"CpH": "cyclopentadiene, C5H6", "Cp": "cyclopentadienyl, C5H5"}, "about": "A calculated cycle of thermal atomic layer deposition (ALD), in growth on one face of the film itself, so it says nothing of nucleation on another material. Its values are calculated, and use a measurement only where they say so. The precursor and the process may never have been tried, and volatility wasn't calculated. * marks an adsorbed species, (g) a gas and (s) a solid. Formulas show which atoms are joined, and no multiple bonds.", "caveat": "In rev-vdW-DF2's tests of this slab with Cl, CO and an adatom, a finer k-mesh than the energies' moved an energy of adsorption by up to 0.02 eV (0.9%), a wider cell (where the site was the same) by 0.010 eV (0.5%), and more held layers by 0.007 eV (0.4%), where the percentages are of those energies' mean size.", "series": ["Thermal ALD on Mo(321) with H2O, in which the metal's precursor changes", "Thermal ALD on Mo(321) from MoCp(CO)2(NO), in which the co-reactant changes", "Thermal ALD from MoCp(CO)2(NO) and H2O, in which the film or its face changes"], "conditions": "MoCp(CO)2(NO) at 10 Pa for 2 s, then H2O at 100 Pa for 10 s, each followed by 5 s in vacuum.", "method": {"slab": "The slab was cut from the crystal at rev-vdW-DF2's lattice (a = 3.149 Å), and is 8.2 Å thick, with its lowest 45% of atoms held. It has narrow (110) terraces, between close-packed steps.", "dft": "Plane-wave PAW DFT in our DFT code. Each adsorbed fragment and each step was calculated alone on a slab about 11 to 14 Å wide. Learned potentials proposed poses and paths, and rev-vdW-DF2 gave the structures and the adsorbates' harmonic vibrations. r²SCAN+rVV10, optB88-vdW and RPBE are single points on those. optB88-vdW is close kin to rev-vdW-DF2, so their agreement shows little. RPBE has no dispersion, and can leave a molecule unbound on those structures, which acts as a false barrier to its landing, so its kinetics means little for bulky precursors.", "network": "The steps were listed by rule: the loss of each ligand, the scissions of small fragments, chosen transfers of H and of ligands, and the ways to volatile products. A step outside that list may be faster. A metal complex or silane that any of our cycles doses is taken only in the pose in which it lands, even where a step makes it on the face. Some have a form that is lower by 0.2 to about 2 eV, so such a step can be far too slow. A larger ligand breaks down only by the one or two routes that a rough search with the learned potential PET-MAD found easiest, and takes H in one order. That choice matters: for one Ru precursor, adding other cycles' carbon fragments cut the growth 7 to 600 times, and the precursor's own deposition thousands of times.", "rates": "Harmonic transition-state theory, on the adsorbates' own modes less a saddle's lowest, with those under 50 cm⁻¹ raised to that, and ideal gases with their full entropy. There's no tunnelling, and equivalent paths count once. Diffusion and a molecule's landing in its adsorbed state are assumed to have no barrier. An atom joins or leaves a solid, with no barrier, as a bare adatom. On a flat face a lone one usually lies well above the solid, so the last ligand may leave more easily at a real step or island. A metal atom can also do so with one of the face's O, as at a kink, and in a further run with one halogen. Either can give etching, which may or may not be real. Where DFT's layers of a compound film's own elements, or of Al or Zn, gather into islands, atoms also pass straight between those and the solids, which can speed etching as well as growth, though a step's values are a lone adatom's. Other atoms first have to leave theirs.", "simulation": "Our own mean-field rate equations, with 15 sites a nm² and nothing fitted to measurements, ran from the clean face for up to 100 cycles. Residues can go on building up for thousands, so even a growth that isn't marked as still changing may later fall, or stop. By-products never return, one with a metal, Si or B but no C or H leaves no faster than its vapour pressure in that functional allows (where it isn't also a reactant, and the calculated solids and 100 Pa of O2 can make it up; RPBE's is often many powers of ten above the others', and can give false etching), and the face keeps its structure. In a cycle, residues stay on top and block the face, and a solid that their chemical potentials favour is only noted. The precursor was also run by itself, on the steps that all its cycles on this face share, and once more with its metal's carbides, nitrides, oxides and phosphides free to grow and one atomic layer of the film within reach. Any carbon of its own can also become graphite, with no barrier, in a third such run, and in no other. In those three its own O, and its N except on a nitride, are crowded as its other fragments are. No other solid has a surface of its own, so the model can miss the growth of an oxide that ends a real window. The cycles ended sooner only where they repeated exactly, or were very slow to integrate. Any others are marked as still changing if their deposit varied by over 5% plus 0.005 atoms a nm² in the last 30, unless they swing. A swing's mean can depend on the time steps. Bare foreign adatoms that are under 1e-20 a site name no solid, unless the face also holds islands of them, or bare carbon chains.", "crowding": "A fragment's binding weakens as in DFT's layers of it, or of one with the same two or more atoms other than H, and steeply beyond the densest, which a small cell can make too sharp for a large ligand. Any other, and NH3, is raised by the layer's spreading pressure times its van der Waals footprint, and if it's volatile by at most its binding. Any attraction in DFT's layers is left out, unless single atoms gather into islands. A gas with a calculated vapour pressure counts as volatile above 1e-4 Pa, a sharp switch that can itself start or stop the growth. Only this cycle's own layers lend their curves, so another cycle on this face may crowd the same fragment differently. A molecule that may lie on top of the layer takes almost no room, so one that evaporates slowly can pile up past a layer. A metal complex's saddle is raised as its reactants are, and any other by the mean of its two sides. There are no hydrogen bonds between unlike species, so NH3 and H2O are hindered too much. In 5678 of our rev-vdW-DF2 calculations of a fragment or a saddle in a layer of another, made after this rule was chosen, the mean rise was 0.52 eV, and 0.80 eV by this rule, whose mean error was 0.50 eV (77% of the rises' mean size). 40% of those layers were of O, CO, Cl or F, and 75% on pure metals. A full layer can jam, since a step's products need their whole size in it, which can give a false lack of growth. Growth can be very sensitive to those sizes: making one residue 7% smaller cut one cycle's a hundredfold, and giving fragments that differ only in H their own sizes, in place of one, moved some onsets by over 200 K, in several functionals alike. The model also assumes that H crowds only H, that bare metal atoms crowd only each other, that a co-reactant's own O, N, halogen, Si, B, Al or Zn species crowd only each other (but for O beside a halide or oxide precursor), and that all the rest crowd each other. In DFT's layers those groups do crowd each other. The assumption stands in for a real layer's defects and for reactions on top of it, so the groups' amounts can add up to more than a real face holds. One further run has a single group. Where a layer was calculated in two cells, and its lone fragment binds more strongly in the wider one than in the narrower, that gain is left out, as is any smaller repulsion."}, "checks_against_measurements": ["This model missed our pass mark against published processes (70% of each outcome right, and temperatures within 50 K, better than guessing their median and 75% in order). So did an earlier version, whose cases guided its changes. It ran at its own doses, on flat faces, and is fitted to no case, but wasn't built blind to any. Growth counted, self-limited or not, at any temperature that the paper tried, unless one foreign solid stayed favoured. The figures are rev-vdW-DF2's. Its new cases are too few for a pass. Of 6 processes that grew the metal, it grew it in 3, but all of those are just old cases with one more dose. In 6 that grew an oxide or a nitride, it grew no metal, but nothing else either. For 7 precursors, its temperatures of decomposition were a mean 219 K from the published ones (42% of the absolute temperature; +162 K with its sign), or 120 K (23%; +40 K) if their carbon can become graphite, against 85 K for guessing their median. Many of the published ones are only upper bounds, and one is disputed. On the old cases, which are no test of the changes, it grew the metal in 19 of the 24 that did (RPBE in 4, and rev-vdW-DF2 in 2 if every adsorbate crowds every other), and wrongly in 3 of the 11 that didn't. It was off by 78 K (16%; +58 K) in 18 lowest reported temperatures of growth, against 47 K for guessing, and by 267 K (50%; +255 K) in 8 of decomposition, or 126 K (24%; +37 K) with graphite, against 86 K. Temperatures outside 50 to 650 °C count as those ends, and without graphite 9 of the 15 precursors didn't decompose below 650 °C. Most of the processes that grew the metal burn the ligands of Ru, Rh or Ir, and none confirms the model's growth from a chloride, or of a silicide or an aluminide.", "Against the tabulated enthalpies of 26 whole reactions of 12 precursors (halides, carbonyls and RuO₄), for each molecule of precursor, the mean absolute error was 1.57 eV (47% of the mean size) in rev-vdW-DF2, 1.59 (47%) in r²SCAN+rVV10, 1.94 (57%) in optB88-vdW and 1.76 (52%) in RPBE. Every one was too far uphill in every method, so the methods' spread doesn't show this error. VASP repeated three of them in all but RPBE, and was a further 0.05 to 0.36 eV uphill (2% to 13% of the error). In rev-vdW-DF2, 93 differences between them of over 0.3 eV (5.1 on average) were 15% off, and 95% had the right sign. So rev-vdW-DF2 missed our pass mark (0.5 eV and 15%). For 3 that burn two precursors' ligands, the mean absolute error was 5.53 eV (8.9% of the mean size) in rev-vdW-DF2, 4.46 (7.1%) in r²SCAN+rVV10, 5.67 (9.1%) in optB88-vdW and 4.88 (7.8%) in RPBE. So rev-vdW-DF2 missed our pass mark (the same).", "Against 15 barriers of small molecules on Ru, Rh, Ir and NiAl, derived from measurements (three are those of functionals that match molecular beams, one of them RPBE), the mean absolute error was 0.41 eV (46% of the mean size) in rev-vdW-DF2, 0.50 (55%) in r²SCAN+rVV10, 0.35 (39%) in optB88-vdW and 0.16 (18%) in RPBE. On average rev-vdW-DF2 put the 7 from the gas 0.56 eV (77%) too low, the 5 splittings on the surface 0.29 eV (31%) too low and the 3 recombinations 0.28 eV (22%) too high. In rev-vdW-DF2, 29 differences between them of over 0.2 eV (0.87 on average) were 58% off, and 86% had the right sign. So rev-vdW-DF2 missed our pass mark (0.2 eV and 25%, with differences under 50% off and 85% right in sign). RPBE met it. Trends between faces are barely tested. No measured case had a halogen, a precursor or a large ligand, or was on Mo or a silicide.", "Against 9 binding energies of H, O and small molecules on Ru, Rh and Ir, derived from measurements, the mean absolute error was 0.33 eV (29% of the mean size) in rev-vdW-DF2, 0.49 (43%) in r²SCAN+rVV10, 0.33 (29%) in optB88-vdW and 0.29 (25%) in RPBE. In rev-vdW-DF2, all of them were too strong. RPBE's error is mostly that of NH₃ and two alkanes, which it binds too weakly or not at all. In rev-vdW-DF2, 7 differences between them of over 0.2 eV (0.61 on average) were 25% off, and 100% had the right sign. So rev-vdW-DF2 missed our pass mark (0.2 eV and 25%, with differences under 50% off and 85% right in sign). Trends between faces are barely tested. No measured case had a halogen, a precursor or a large ligand, or was on Mo or a compound."], "this_network": {"fragments": 69, "steps": {"with a saddle": 99, "with no saddle on their lowest proposed path": 3, "with an estimated top": 3}, "layers": 18}, "how_steps_are_given": "Each functional's list is the reaction energy and the barrier (electronic, in eV), and log10 of the rate constant per second at 200, 300 and 400 °C. All are for the bare face, and count from reactants that lie apart, so crowding changes them. A rate is the constant times each reactant's coverage, and a landing's is for one site at its dose's pressure. The bonds and the prefactor are rev-vdW-DF2's, and the prefactor goes with the electronic barrier at 300 °C. The lists of fastest steps rank only scissions, chosen transfers and desorption, and not additions or most other reverse steps, which may be faster.", "cycle": {"simulation": "rev-vdW-DF2's at 375 °C", "outcome": "self-limited growth", "its last cycle's balance for each Mo atom, to two figures, without traces but with side reactions, which an endless supply of gas can make huge": "MoCp(CO)2(NO)(g) + 6.8 H2O(g) → Mo(s) + 3.2 CO2(g) + 0.33 HCN(g) + 3.5 CO(g) + 9.2 H2(g) + 0.34 N2(g)", "route": "One closed route along that cycle's net flows, for one unit of Mo. Others run beside it, so its net reaction needn't be the balance.", "net": {"reaction": "MoCp(CO)2(NO)(g) + 3 H2O(g) → Mo(s) + HCN(g) + 6 CO(g) + 5 H2(g)", "electronic energy, and free energy at 200, 300 and 400 °C with each gas at 1 bar, in eV": {"rev-vdW-DF2": [7.95, 1.32, 0.21, -0.91], "r²SCAN+rVV10": [8.57, 1.95, 0.84, -0.28], "optB88-vdW": [7.47, 0.84, -0.27, -1.38], "RPBE": [7.02, 0.39, -0.72, -1.83]}, "agreement": "The functionals disagree on the sign at 300 °C, where they differ by up to 1.56 eV, or 306% of its mean size.", "by_other_methods": {"about": "Enthalpy at 298 K, partly from measurement. The gases and the solid's free atoms are in each method, in Gaussians, with rev-vdW-DF2's vibrations. The atoms condense by their elements' measured enthalpies of sublimation (CRC Handbook, 2000), and a compound forms from its elements in rev-vdW-DF2. It has no spin–orbit coupling, whose lowering of a heavy atom would put deposition further downhill. No rate or simulation uses it. Against the tabulated enthalpies of 12 reductions of gaseous halides and oxides by H₂, the mean absolute error was 0.46 eV (20% of the mean size) in ωB97M-V, 0.55 (23%) in ωB97M(2) and 0.35 (15%) in CCSD(T). So ωB97M-V missed our pass mark (0.5 eV and 15%). On the 26 reactions by which the slabs' methods were checked, the mean absolute error was 0.72 eV (21% of the mean size) in ωB97M-V, 0.85 (25%) in ωB97M(2) and 0.32 (9.4%) in CCSD(T). On the 3 that burn ligands, the mean absolute error was 1.68 eV (2.7% of the mean size) in ωB97M-V, 1.68 (2.7%) in ωB97M(2) and 0.32 (2.1%) in CCSD(T) (on the 1 that gave a value). No scored case had Rh or Ir.", "enthalpy_at_25_°C_eV": {"CCSD(T)": 4.12, "ωB97M-V": 3.69, "ωB97M(2)": 4.65}}}, "doses": [{"dose": "MoCp(CO)2(NO)", "sum": "MoCp(CO)2(NO)(g) → Mo(s) + HCN(g) + 3 CO(g) + 2 H2(g) + 3/2 C2*", "steps": [{"step": "MoCp(CO)2(NO)(g) → MoCp(CO)2(NO)*", "rev-vdW-DF2": [-6.31, 0.0, 3.7, 3.7, 3.6], "r²SCAN+rVV10": [-7.08, 0.0, 3.7, 3.7, 3.6], "optB88-vdW": [-6.07, 0.0, 3.7, 3.7, 3.6], "RPBE": [-3.28, 0.0, 3.7, 3.7, 3.6]}, {"step": "MoCp(CO)2(NO)* → MoCp(CO)(NO)* + CO*", "rev-vdW-DF2": [-0.23, 0.49, 8.0, 8.9, 9.5], "r²SCAN+rVV10": [-0.27, 0.58, 7.1, 8.1, 8.9], "optB88-vdW": [-0.18, 0.49, 8.0, 8.9, 9.6], "RPBE": [-0.33, 0.47, 8.2, 9.1, 9.7], "bonds_at_the_saddle": "Mo–C 2.65 Å", "log10_prefactor": 13.2}, {"step": "MoCp(CO)(NO)* → MoCp(CO)* + NO*", "rev-vdW-DF2": [-0.29, 0.48, 8.0, 8.9, 9.5], "r²SCAN+rVV10": [-0.33, 0.46, 8.2, 9.0, 9.6], "optB88-vdW": [-0.28, 0.46, 8.2, 9.0, 9.6], "RPBE": [-0.56, 0.34, 9.4, 10.1, 10.5], "bonds_at_the_saddle": "Mo–N 2.73 Å", "log10_prefactor": 13.1}, {"step": "MoCp(CO)* → Mo(Cp)* + CO*", "rev-vdW-DF2": [0.47, 0.77, 6.1, 7.2, 8.0], "r²SCAN+rVV10": [0.53, 0.83, 5.4, 6.6, 7.5], "optB88-vdW": [0.65, 0.95, 4.2, 5.6, 6.7], "RPBE": [0.91, 1.31, 0.3, 2.4, 3.9], "bonds_at_the_saddle": "Mo–C 2.83 Å", "log10_prefactor": 13.9}, {"step": "Mo(Cp)* → Mo(cyclo[CCHCHCHCH])* + H*", "rev-vdW-DF2": [-0.52, 0.48, 9.5, 10.2, 10.7], "r²SCAN+rVV10": [-0.58, 0.54, 8.8, 9.7, 10.2], "optB88-vdW": [-0.55, 0.51, 9.2, 9.9, 10.5], "RPBE": [-0.54, 0.54, 8.9, 9.7, 10.3], "bonds_at_the_saddle": "C–H 1.61 Å", "log10_prefactor": 14.4}, {"step": "Mo(cyclo[CCHCHCHCH])* → Mo* + cyclo[CCHCHCHCH]*", "rev-vdW-DF2": [0.09, 0.52, 6.5, 7.6, 8.4], "r²SCAN+rVV10": [0.08, 0.54, 6.3, 7.5, 8.3], "optB88-vdW": [-0.08, 0.36, 8.2, 9.0, 9.6], "RPBE": [-0.39, 0.11, 10.9, 11.3, 11.5], "bonds_at_the_saddle": "Mo–C 2.69 Å", "log10_prefactor": 12.2}, {"step": "cyclo[CCHCHCHCH]* → CHCHCHCHC*", "rev-vdW-DF2": [-0.5, 1.06, 3.4, 5.1, 6.3], "r²SCAN+rVV10": [-0.57, 1.11, 2.9, 4.7, 6.0], "optB88-vdW": [-0.32, 1.24, 1.4, 3.5, 4.9], "RPBE": [0.07, 1.59, -2.3, 0.4, 2.3], "bonds_at_the_saddle": "C–C 1.92 Å", "log10_prefactor": 14.4}, {"step": "CHCHCHCHC* → CHCHC* + C2H2*", "rev-vdW-DF2": [-0.55, 0.79, 5.2, 6.6, 7.6], "r²SCAN+rVV10": [-0.65, 0.81, 5.0, 6.4, 7.4], "optB88-vdW": [-0.61, 0.78, 5.3, 6.7, 7.6], "RPBE": [-0.88, 0.73, 5.9, 7.2, 8.1], "bonds_at_the_saddle": "C–C 1.94 Å", "log10_prefactor": 13.6}, {"step": "CHCHC* → CHC* + CH*", "rev-vdW-DF2": [-0.34, 0.89, 4.5, 6.1, 7.2], "r²SCAN+rVV10": [-0.42, 0.95, 3.9, 5.5, 6.7], "optB88-vdW": [-0.24, 1.05, 2.9, 4.7, 6.0], "RPBE": [-0.14, 1.14, 2.0, 3.9, 5.4], "bonds_at_the_saddle": "C–C 1.87 Å", "log10_prefactor": 13.9}, {"step": "C2H2* → CHC* + H*", "rev-vdW-DF2": [-0.31, 0.71, 7.3, 8.4, 9.2], "r²SCAN+rVV10": [-0.37, 0.75, 6.9, 8.1, 8.9], "optB88-vdW": [-0.28, 0.79, 6.4, 7.7, 8.6], "RPBE": [-0.19, 0.89, 5.4, 6.8, 7.9], "bonds_at_the_saddle": "C–H 1.55 Å", "log10_prefactor": 14.6}, {"step": "CHC* → C2* + H*", "times": "2", "rev-vdW-DF2": [-0.21, 0.73, 6.6, 7.7, 8.6], "r²SCAN+rVV10": [-0.31, 0.73, 6.5, 7.7, 8.5], "optB88-vdW": [-0.24, 0.76, 6.2, 7.4, 8.3], "RPBE": [-0.24, 0.77, 6.1, 7.3, 8.2], "bonds_at_the_saddle": "C–H 1.43 Å", "log10_prefactor": 14.1}, {"step": "NO* → N* + O*", "note": "Its lowest proposed path had no saddle. Any further barrier is the height of a pose on that path over the lowest one.", "rev-vdW-DF2": [-3.27, 0.0, 13.0, 13.1, 13.1], "r²SCAN+rVV10": [-3.51, 0.0, 13.0, 13.1, 13.1], "optB88-vdW": [-3.3, 0.0, 13.0, 13.1, 13.1], "RPBE": [-3.1, 0.0, 12.9, 12.9, 12.9], "log10_prefactor": 13.1}, {"step": "C2* + O* → CCO*", "times": "1/2", "rev-vdW-DF2": [1.62, 1.89, -7.2, -3.7, -1.3], "r²SCAN+rVV10": [1.78, 2.08, -9.2, -5.4, -2.7], "optB88-vdW": [1.64, 1.9, -7.4, -3.8, -1.4], "RPBE": [1.56, 1.85, -6.9, -3.4, -1.0], "bonds_at_the_saddle": "C–O 1.71 Å", "log10_prefactor": 12.9}, {"step": "CCO* → CO* + C*", "times": "1/2", "rev-vdW-DF2": [0.04, 0.85, 4.3, 5.8, 6.9], "r²SCAN+rVV10": [0.06, 0.98, 2.9, 4.7, 6.0], "optB88-vdW": [0.04, 0.85, 4.3, 5.8, 6.9], "RPBE": [0.0, 0.85, 4.3, 5.9, 6.9], "bonds_at_the_saddle": "C–C 1.98 Å", "log10_prefactor": 13.3}, {"step": "CH* → C* + H*", "rev-vdW-DF2": [-0.18, 0.76, 6.0, 7.2, 8.1], "r²SCAN+rVV10": [-0.26, 0.78, 5.8, 7.1, 8.0], "optB88-vdW": [-0.19, 0.8, 5.6, 6.9, 7.9], "RPBE": [-0.2, 0.76, 6.0, 7.2, 8.1], "bonds_at_the_saddle": "C–H 1.55 Å", "log10_prefactor": 13.9}, {"step": "C* + N* → CN*", "rev-vdW-DF2": [0.22, 1.32, -1.1, 1.4, 3.1], "r²SCAN+rVV10": [0.23, 1.45, -2.4, 0.3, 2.2], "optB88-vdW": [0.23, 1.33, -1.1, 1.4, 3.1], "RPBE": [0.24, 1.38, -1.7, 0.9, 2.7], "bonds_at_the_saddle": "C–N 2.05 Å", "log10_prefactor": 13.0}, {"step": "CN* + H* → HCN*", "rev-vdW-DF2": [0.42, 0.97, 2.9, 4.7, 5.9], "r²SCAN+rVV10": [0.51, 1.06, 1.9, 3.9, 5.2], "optB88-vdW": [0.43, 1.03, 2.2, 4.1, 5.4], "RPBE": [0.35, 1.03, 2.2, 4.1, 5.4], "bonds_at_the_saddle": "C–H 1.46 Å", "log10_prefactor": 13.2}, {"step": "HCN* → HCN(g)", "rev-vdW-DF2": [3.2, 3.2, -16.6, -10.7, -6.6], "r²SCAN+rVV10": [3.5, 3.5, -19.8, -13.4, -8.9], "optB88-vdW": [3.05, 3.05, -15.0, -9.4, -5.5], "RPBE": [2.45, 2.45, -8.6, -4.1, -1.0], "log10_prefactor": 17.4}, {"step": "C* + O* → CO*", "times": "1/2", "rev-vdW-DF2": [1.35, 1.9, -6.9, -3.4, -0.9], "r²SCAN+rVV10": [1.5, 2.06, -8.6, -4.8, -2.1], "optB88-vdW": [1.36, 1.9, -6.9, -3.4, -0.9], "RPBE": [1.21, 1.83, -6.2, -2.8, -0.4], "bonds_at_the_saddle": "C–O 1.81 Å", "log10_prefactor": 13.3}, {"step": "CO* → CO(g)", "times": "3", "rev-vdW-DF2": [2.23, 2.23, -7.3, -3.2, -0.4], "r²SCAN+rVV10": [2.42, 2.42, -9.3, -4.9, -1.8], "optB88-vdW": [2.12, 2.12, -6.1, -2.3, 0.4], "RPBE": [1.59, 1.59, -0.5, 2.4, 4.4], "log10_prefactor": 16.4}, {"step": "2 H* → H2*", "times": "2", "rev-vdW-DF2": [1.09, 1.13, 1.6, 3.8, 5.3], "r²SCAN+rVV10": [1.22, 1.23, 0.1, 2.6, 4.3], "optB88-vdW": [1.1, 1.15, 1.4, 3.6, 5.1], "RPBE": [1.1, 1.13, 1.5, 3.7, 5.2], "bonds_at_the_saddle": "H–H 1.11 Å", "log10_prefactor": 13.7}, {"step": "H2* → H2(g)", "times": "2", "rev-vdW-DF2": [0.44, 0.44, 10.3, 11.0, 11.5], "r²SCAN+rVV10": [0.57, 0.57, 8.9, 9.9, 10.5], "optB88-vdW": [0.41, 0.41, 10.6, 11.3, 11.8], "RPBE": [0.27, 0.27, 12.1, 12.5, 12.8], "log10_prefactor": 14.9}, {"step": "Mo* → Mo(s)", "reaction_energy_eV": {"rev-vdW-DF2": -0.52, "r²SCAN+rVV10": -0.58, "optB88-vdW": -0.5, "RPBE": -0.5}}]}, {"dose": "H2O", "sum": "3 H2O(g) + 3/2 C2* → 3 CO(g) + 3 H2(g)", "steps": [{"step": "H2O(g) → H2O*", "times": "3", "rev-vdW-DF2": [-0.85, 0.0, 5.3, 5.2, 5.2], "r²SCAN+rVV10": [-0.98, 0.0, 5.3, 5.2, 5.2], "optB88-vdW": [-0.85, 0.0, 5.3, 5.2, 5.2], "RPBE": [-0.47, 0.0, 5.3, 5.2, 5.2]}, {"step": "CCO* → CO* + C*", "times": "3/2", "values": "as above"}, {"step": "CO* → CO(g)", "times": "3", "values": "as above"}, {"step": "C2* + O* → CCO*", "times": "3/2", "values": "as above"}, {"step": "H2* → H2(g)", "times": "3", "values": "as above"}, {"step": "H2O* + O* → 2 OH*", "times": "3", "note": "Its lowest proposed path had no saddle. Any further barrier is the height of a pose on that path over the lowest one.", "rev-vdW-DF2": [-0.94, 0.0, 12.7, 12.5, 12.3], "r²SCAN+rVV10": [-1.05, 0.0, 12.7, 12.5, 12.3], "optB88-vdW": [-0.99, 0.0, 12.7, 12.5, 12.3], "RPBE": [-1.0, 0.22, 9.8, 10.1, 10.3], "log10_prefactor": 12.5}, {"step": "OH* → H* + O*", "times": "6", "rev-vdW-DF2": [-0.78, 0.82, 5.7, 7.0, 7.9], "r²SCAN+rVV10": [-0.85, 0.89, 4.9, 6.3, 7.3], "optB88-vdW": [-0.78, 0.89, 5.0, 6.4, 7.3], "RPBE": [-0.66, 1.02, 3.6, 5.2, 6.3], "bonds_at_the_saddle": "O–H 1.29 Å", "log10_prefactor": 14.1}, {"step": "C* + O* → CO*", "times": "3/2", "values": "as above"}, {"step": "2 H* → H2*", "times": "3", "values": "as above"}]}]}, "competing_reactions": {"fastest_steps_of_each_reactant_and_ligand": {"MoCp(CO)2(NO)*": [{"step": "MoCp(CO)2(NO)* → MoCp(CO)2* + NO*", "note": "Its top isn't a converged saddle, but is held where a learned potential's was.", "rev-vdW-DF2": [-0.19, 0.59, 8.1, 9.1, 9.9], "r²SCAN+rVV10": [-0.25, 0.64, 7.5, 8.6, 9.5], "optB88-vdW": [-0.11, 0.6, 7.9, 9.0, 9.8], "RPBE": [-0.42, 0.5, 9.0, 9.9, 10.5], "log10_prefactor": 14.3}, {"step": "MoCp(CO)2(NO)* → MoCp(CO)(NO)* + CO*", "values": "as above"}, {"step": "MoCp(CO)2(NO)* → Mo(cyclo[CCHCHCHCH])(CO)2(NO)* + H*", "rev-vdW-DF2": [-0.55, 1.18, 2.0, 3.9, 5.2], "r²SCAN+rVV10": [-0.69, 1.33, 0.4, 2.5, 4.1], "optB88-vdW": [-0.39, 1.32, 0.5, 2.6, 4.2], "RPBE": [-0.39, 1.38, -0.1, 2.1, 3.7], "bonds_at_the_saddle": "C–H 1.51 Å", "log10_prefactor": 14.2}, {"step": "MoCp(CO)2(NO)* → MoCp(CO)2(NO)(g)", "rev-vdW-DF2": [6.31, 6.31, -46.7, -34.9, -26.6], "r²SCAN+rVV10": [7.08, 7.08, -54.8, -41.6, -32.3], "optB88-vdW": [6.07, 6.07, -44.1, -32.7, -24.8], "RPBE": [3.28, 3.28, -14.4, -8.2, -3.9], "log10_prefactor": 20.6}], "H2O*": [{"step": "H2O* + O* → 2 OH*", "values": "as above"}, {"step": "H2O* → OH* + H*", "rev-vdW-DF2": [-1.72, 0.36, 10.4, 10.7, 11.0], "r²SCAN+rVV10": [-1.91, 0.39, 10.0, 10.4, 10.7], "optB88-vdW": [-1.76, 0.38, 10.2, 10.5, 10.8], "RPBE": [-1.67, 0.54, 8.5, 9.2, 9.7], "bonds_at_the_saddle": "O–H 1.29 Å", "log10_prefactor": 13.9}, {"step": "H2O* → H2O(g)", "rev-vdW-DF2": [0.85, 0.85, 6.8, 8.2, 9.1], "r²SCAN+rVV10": [0.98, 0.98, 5.4, 7.1, 8.2], "optB88-vdW": [0.85, 0.85, 6.8, 8.2, 9.2], "RPBE": [0.47, 0.47, 10.8, 11.5, 12.0], "log10_prefactor": 15.7}], "(Cp)*": [{"step": "(Cp)* → cyclo[CCHCHCHCH]* + H*", "rev-vdW-DF2": [-0.28, 0.66, 6.9, 8.0, 8.7], "r²SCAN+rVV10": [-0.35, 0.7, 6.6, 7.7, 8.4], "optB88-vdW": [-0.29, 0.69, 6.7, 7.7, 8.5], "RPBE": [-0.28, 0.68, 6.7, 7.8, 8.6], "bonds_at_the_saddle": "C–H 1.63 Å", "log10_prefactor": 13.8}], "CO*": [{"step": "CO* → C* + O*", "rev-vdW-DF2": [-1.35, 0.55, 7.0, 7.9, 8.6], "r²SCAN+rVV10": [-1.5, 0.56, 6.8, 7.8, 8.5], "optB88-vdW": [-1.36, 0.54, 7.1, 8.0, 8.7], "RPBE": [-1.21, 0.62, 6.2, 7.3, 8.1], "bonds_at_the_saddle": "C–O 1.81 Å", "log10_prefactor": 12.8}, {"step": "CO* → CO(g)", "values": "as above"}], "NO*": [{"step": "NO* → N* + O*", "values": "as above"}, {"step": "NO* → NO(g)", "rev-vdW-DF2": [3.62, 3.62, -21.2, -14.6, -9.9], "r²SCAN+rVV10": [3.75, 3.75, -22.6, -15.7, -10.9], "optB88-vdW": [3.57, 3.57, -20.7, -14.1, -9.6], "RPBE": [2.92, 2.92, -13.7, -8.4, -4.7], "log10_prefactor": 17.3}]}, "the_precursor_alone": {"about": "One dose and purge of the precursor on the clean face at 400 °C, in rev-vdW-DF2's simulation.", "gases_given_off_less_taken_up_per_nm2": {"CO(g)": 8.9, "H2(g)": 7.2, "MoCp(CO)2(NO)(g)": -3.0, "N2(g)": 1.1, "HCN(g)": 0.86}, "left_on_each_nm2": {"C2*": 4.2, "C*": 3.1, "O*": 0.2}, "one_of_its_routes": "MoCp(CO)2(NO)(g) → Mo(s) + 3 CO(g) + 5/2 H2(g) + 1/2 N2(g) + 2 C2*", "steps": [{"step": "MoCp(CO)2(NO)(g) → MoCp(CO)2(NO)*", "values": "as above"}, {"step": "MoCp(CO)2(NO)* → MoCp(CO)(NO)* + CO*", "values": "as above"}, {"step": "MoCp(CO)(NO)* → MoCp(CO)* + NO*", "values": "as above"}, {"step": "MoCp(CO)* → Mo(Cp)* + CO*", "values": "as above"}, {"step": "Mo(Cp)* → Mo(cyclo[CCHCHCHCH])* + H*", "values": "as above"}, {"step": "Mo(cyclo[CCHCHCHCH])* → Mo* + cyclo[CCHCHCHCH]*", "values": "as above"}, {"step": "cyclo[CCHCHCHCH]* → CHCHCHCHC*", "values": "as above"}, {"step": "CHCHCHCHC* → CHCHC* + C2H2*", "values": "as above"}, {"step": "CHCHC* → CHC* + CH*", "values": "as above"}, {"step": "C2H2* → CHC* + H*", "values": "as above"}, {"step": "CHC* → C2* + H*", "times": "2", "values": "as above"}, {"step": "NO* → N* + O*", "values": "as above"}, {"step": "CH* → C* + H*", "values": "as above"}, {"step": "C* + O* → CO*", "values": "as above"}, {"step": "CO* → CO(g)", "times": "3", "values": "as above"}, {"step": "2 H* → H2*", "times": "5/2", "values": "as above"}, {"step": "H2* → H2(g)", "times": "5/2", "values": "as above"}, {"step": "2 N* → N2*", "times": "1/2", "rev-vdW-DF2": [1.49, 1.7, -5.1, -2.0, 0.3], "r²SCAN+rVV10": [1.68, 1.91, -7.3, -3.8, -1.3], "optB88-vdW": [1.53, 1.74, -5.5, -2.3, 0.0], "RPBE": [1.61, 1.84, -6.6, -3.2, -0.8], "bonds_at_the_saddle": "N–N 1.72 Å", "log10_prefactor": 13.0}, {"step": "N2* → N2(g)", "times": "1/2", "rev-vdW-DF2": [1.91, 1.91, -3.3, 0.2, 2.6], "r²SCAN+rVV10": [2.03, 2.03, -4.6, -0.9, 1.7], "optB88-vdW": [1.79, 1.79, -2.1, 1.2, 3.5], "RPBE": [0.99, 0.99, 6.4, 8.2, 9.5], "log10_prefactor": 17.0}, {"step": "Mo* → Mo(s)", "values": "as above"}]}, "by_thermodynamics": {"about": "Each reactant's most favourable overall reaction by itself or with the film, whatever its rate, among the calculated solids and this network's gases, by rev-vdW-DF2's free energy at 300 °C.", "MoCp(CO)2(NO)": {"reaction": "33/2 Mo(s) + MoCp(CO)2(NO)(g) → 7 Mo2C(s) + Mo2N(s) + 3/2 MoO2(s) + 5/2 H2(g)", "electronic energy, and free energy at 200, 300 and 400 °C with each gas at 1 bar, in eV": {"rev-vdW-DF2": [-10.91, -11.78, -11.79, -11.84], "r²SCAN+rVV10": [-10.81, -11.68, -11.7, -11.74], "optB88-vdW": [-10.86, -11.73, -11.75, -11.79], "RPBE": [-6.62, -7.49, -7.5, -7.54]}, "agreement": "The functionals agree on the sign at 300 °C, where they differ by up to 4.29 eV, or 40% of its mean size."}, "H2O": {"reaction": "1/2 Mo(s) + H2O(g) → 1/2 MoO2(s) + H2(g)", "electronic energy, and free energy at 200, 300 and 400 °C with each gas at 1 bar, in eV": {"rev-vdW-DF2": [-0.71, -0.67, -0.63, -0.59], "r²SCAN+rVV10": [-0.76, -0.72, -0.67, -0.63], "optB88-vdW": [-0.9, -0.86, -0.81, -0.77], "RPBE": [-0.23, -0.19, -0.15, -0.11]}, "agreement": "The functionals agree on the sign at 300 °C, where they differ by up to 0.66 eV, or 117% of its mean size."}}, "decomposition_in_the_gas": {"method": "Single points in Gaussian bases in our DFT code, on PBE0-D3(BJ) structures, for the single steps that a search with the learned potential OrbMol-v2 found likeliest. Saddles have transition-state theory's rates, and bonds that break without one a ceiling, from rejoining at every collision. The rates are for 10 Pa of the vapour in 100 Pa of N2, and are forward ones alone, so less is lost where the products rejoin. Surfaces, chains and routes of several steps aren't counted, and can be far faster. Against 5 measured rates of silanes' and aluminium alkyls' eliminations at high pressure, the rates were off by a mean factor of 18.1 in ωB97M-V, 19.8 in PBE0-D3(BJ) and 86.0 in r²SCAN-D4. As free-energy barriers, in ωB97M-V, 8 differences between them of over 0.2 eV (0.68 on average) were 29% off, and 100% had the right sign. So ωB97M-V missed our pass mark (tenfold, with differences under 50% off and 85% right in sign). No transition metal's rate was checked, nor the slowing at low pressure. These rates aren't in the simulation.", "MoCp(CO)2(NO)": {"fastest_at_400_°C": "MoCp(CO)2(NO) → MoCp(CO)(NO) + CO", "log10 of a ceiling on the calculated channels' forward rate per second at 200, 300 and 400 °C": {"ωB97M-V": [-3.8, 0.0, 2.7], "PBE0-D3(BJ)": [-7.1, -2.7, 0.4], "r²SCAN-D4": [-8.1, -3.5, -0.3], "ωB97M(2)": [-5.1, -1.0, 1.8], "CCSD(T)": [-4.5, -0.5, 2.2]}}, "H2O": {"fastest_at_400_°C": "H2O → OH + H", "log10 of a ceiling on the calculated channels' forward rate per second at 200, 300 and 400 °C": {"ωB97M-V": [-45.4, -36.0, -29.4], "PBE0-D3(BJ)": [-44.1, -35.0, -28.5], "r²SCAN-D4": [-44.1, -34.9, -28.5], "ωB97M(2)": [-45.7, -36.3, -29.6], "CCSD(T)": [-45.7, -36.3, -29.6]}}}}, "simulated_growth": {"about": "Simulated every 25 °C. Growth is the metal's atoms a nm² in the last cycle, and counts from 0.15. It's unlimited, as in chemical vapour deposition, if it's over 30 or if a dose of the precursor by itself still deposits over a quarter as much after 200 to 1,900 s of it, on the shared steps, which lack any traps or routes that this cycle's add. That deposit may then still be changing, by tenfold or more. What one reactant deposits otherwise is named at about that share, and etching is a net loss of the metal. Such rates assume an endless supply of gas. Self-limited growth needn't be saturated, since the cycle may clear the residues that stop a reactant by itself. A window is where growth is self-limited, the metal's share of the deposit is within 9 at.% of the film's, the precursor doesn't go on depositing with its residues, and no foreign solid is named. One is named only if it's favoured at the end of every dose (in unlimited growth, of the precursor's), among the elements and the incomplete set of compounds, nearly all binary, that were calculated. The face also has to hold over one atom a nm² of each of its foreign elements, even if only in whole ligands, so a solid may be favoured within a window too. Of several, the one that gains most for each of its atoms is named, though another may be more stable. All four functionals put every checked deposition from a halide, a carbonyl or RuO4 too far uphill, by about half of its enthalpy's mean size, so a lack of growth, or etching, may be false even where they agree.", "doubt": "In the model all sites are alike, and each fragment and top has the best place that was found, so on this face every site can act as the step's edge, and the terraces have no paths of their own. The precursor's carbon has no sink in the model's main runs, so any that stays shuts the face, and limits the growth by assumption. A lack of deposition by the precursor alone, or a window's upper end, is therefore no sign that it's stable. In the other limit, if its carbon can also become graphite with no barrier, which may be too easy, the precursor alone first goes on depositing at 525 °C in rev-vdW-DF2. Only bare C atoms and chains become graphite, so any other fragments can jam the face, and delay that by over 100 K. Near or below the simulated amounts of C* and O*, DFT's layers rebuild the face or react, so their saturation is unsure, and a real face may go on reacting. Whether rev-vdW-DF2 has a window rests on which adsorbates are assumed to crowd each other.", "rev-vdW-DF2": {"outcomes": {"50 to 200 °C": "no growth of Mo, with solid C favoured", "225 °C": "self-limited growth, with solid C favoured", "250 °C": "self-limited growth, with solid MoC favoured", "275 to 300 °C": "self-limited growth, with solid Mo2C favoured", "325 to 650 °C": "self-limited growth"}, "°C": [100, 150, 200, 250, 300, 350, 400], "Mo in a cycle": [0, 0.013, 0.14, 1.1, 2.9, 3.8, 4.2], "Mo from the precursor alone, with no sink for its carbon": [0.0052, 0, 0, 0.0078, 0.018, 0, 0], "Mo from the precursor alone, if its residues can form solids, and its carbon graphite, with no barrier": [0.0062, 0.0081, 0.023, 0, 0, 0, 0], "earlier_cycles_that_did_grow_where_the_last_doesn't,_if_ten_or_more": {"200 °C": 29}, "C left in broken ligands by its first dose": [5.2, 10, 9.6, 9.4, 9.2, 10, 12], "at_200_°C_where_the_cycles_give_no_growth": {"left_on_each_nm2": {"O*": 16, "N*": 7.6, "C*": 3.6, "H*": 1.2}}}, "r²SCAN+rVV10": {"outcomes": {"50 to 225 °C": "no growth of Mo, with solid C favoured", "250 °C": "self-limited growth, with solid C favoured", "275 °C": "self-limited growth, with solid MoC favoured", "300 to 350 °C": "self-limited growth, with solid MoO2 favoured", "375 to 650 °C": "self-limited growth"}, "°C": [100, 150, 200, 250, 300, 350, 400], "Mo in a cycle": [0, 0, 0.039, 0.31, 2.0, 4.3, 4.9], "Mo from the precursor alone, with no sink for its carbon": [0, 0.021, 0, 0, 0, 0.018, 0], "Mo from the precursor alone, if its residues can form solids, and its carbon graphite, with no barrier": [0, 0.028, 0.01, 0.026, 0.014, 0.011, 0.016], "earlier_cycles_that_did_grow_where_the_last_doesn't,_if_ten_or_more": {"225 °C": 28}, "C left in broken ligands by its first dose": [5.7, 7.0, 10, 9.6, 9.5, 9.8, 10], "at_225_°C_where_the_cycles_give_no_growth": {"left_on_each_nm2": {"O*": 17, "H*": 6.7, "N*": 6.5, "C*": 2.9}, "most_limiting_step": "The face is still slowly filling with N, of which the doses remove less than they bring."}}, "optB88-vdW": {"outcomes": {"50 to 200 °C": "no growth of Mo, with solid C favoured", "225 to 250 °C": "self-limited growth, with solid C favoured", "275 to 300 °C": "self-limited growth, with solid MoO2 favoured", "325 to 650 °C": "self-limited growth"}, "°C": [100, 150, 200, 250, 300, 350, 400], "Mo in a cycle": [0.0053, 0.011, 0.085, 1.1, 3.8, 4.6, 4.8], "Mo from the precursor alone, with no sink for its carbon": [0.013, 0, 0, 0.0066, 0.013, 0, 0], "Mo from the precursor alone, if its residues can form solids, and its carbon graphite, with no barrier": [0.015, 0, 0, 0.021, 0.0089, 0.035, 0.03], "still_changing_in_the_last_cycle": "200 °C", "C left in broken ligands by its first dose": [5.7, 10, 9.4, 9.4, 8.9, 9.7, 11], "at_200_°C_where_the_cycles_give_no_growth": {"left_on_each_nm2": {"O*": 17, "N*": 10, "C*": 1.7, "H*": 0.9}, "most_limiting_step": "The face is still slowly filling with N, of which the doses remove less than they bring."}}, "RPBE": {"outcomes": {"50 to 250 °C": "no growth of Mo, with solid C favoured", "275 to 300 °C": "no growth of Mo, with solid Mo2C favoured", "325 to 350 °C": "self-limited growth, with solid Mo2C favoured", "375 to 650 °C": "self-limited growth"}, "°C": [100, 150, 200, 250, 300, 350, 400], "Mo in a cycle": [0, 0, 0, 0.0053, 0.12, 0.92, 3.0], "Mo from the precursor alone, with no sink for its carbon": [0, 0, 0, 0, 0.016, 0, 0], "Mo from the precursor alone, if its residues can form solids, and its carbon graphite, with no barrier": [0, 0, 0, 0, 0.027, 0.025, 0.63], "C left in broken ligands by its first dose": [1.1, 2.2, 3.0, 3.6, 4.1, 6.4, 8.0], "at_300_°C_where_the_cycles_give_no_growth": {"left_on_each_nm2": {"O*": 11, "C*": 4.6, "C2*": 1.8, "N*": 1.2}, "most_limiting_step": "C* + O* → CO*, in the dose and purge of H2O. Its barrier on the bare face is 1.83 eV. Made ten times faster both ways, it raises the growth a few cycles later from 0.12 to 0.31, the most of 24 tried that pile up no residue. Over the last 20 of 200 more cycles the mean growth is 0.31 with that haste, and 0.12 without."}}, "rev-vdW-DF2, if every adsorbate crowds every other": {"50 to 225 °C": "no growth of Mo, with solid C favoured", "250 to 350 °C": "no growth of Mo, with solid MoO2 favoured", "375 °C": "no growth of Mo, with solid C favoured; the precursor by itself deposits more if its residues can form MoC", "400 to 525 °C": "unlimited growth, with solid C favoured; the precursor by itself deposits more if its residues can form MoC", "550 to 575 °C": "self-limited growth, with solid C favoured; the precursor by itself deposits more if its residues can form MoC", "600 to 650 °C": "no growth of Mo, with solid MoO2 favoured; the precursor by itself deposits more if its residues can form MoC"}}, "one_simulated_cycle": {"about": "Cycle 4 of rev-vdW-DF2's simulation at 375 °C, on each nm². Only the largest amounts are given.", "doses": [{"dose": "MoCp(CO)2(NO)", "gases_given_off_less_taken_up": {"CO(g)": 10, "H2(g)": 9.3, "MoCp(CO)2(NO)(g)": -4.0, "CO2(g)": 3.3, "N2(g)": 1.3, "HCN(g)": 1.3}, "left_after_its_purge": {"O*": 13, "C2*": 5.8, "C*": 1.6, "N*": 0.052}}, {"dose": "H2O", "gases_given_off_less_taken_up": {"H2O(g)": -27, "H2(g)": 27, "CO2(g)": 9.4, "CO(g)": 3.8}, "left_after_its_purge": {"O*": 17, "N*": 0.064}}]}, "simulated_window_up_to_400_°C": {"rev-vdW-DF2": "325 to 400 °C", "r²SCAN+rVV10": "375 to 400 °C", "optB88-vdW": "325 to 400 °C", "RPBE": "375 to 400 °C", "agreement": "All have one, and share 375 to 400 °C.", "rev-vdW-DF2, if every adsorbate crowds every other": "none", "what the precursor's own deposition leaves of each window if its carbon can also become graphite with no barrier": {"rev-vdW-DF2": "325 to 400 °C", "r²SCAN+rVV10": "375 to 400 °C", "optB88-vdW": "325 to 400 °C", "RPBE": "375 to 400 °C"}, "caveat": "Within rev-vdW-DF2's window, a long dose of the precursor by itself favours solid C. It might go on decomposing on that solid, which the model can't show, so a real window may end far lower.", "solids_within_a_cycle": "At 375 °C rev-vdW-DF2 favours solid C after MoCp(CO)2(NO), by 0.77 eV an atom; and MoO2 after H2O, by 0.38 eV an atom. The model keeps such atoms on top, for another dose to remove, so a real film may be less pure, or that solid.", "self-limited growth, without the window's other conditions": {"rev-vdW-DF2": "225 to 400 °C", "r²SCAN+rVV10": "250 to 400 °C", "optB88-vdW": "225 to 400 °C", "RPBE": "325 to 400 °C"}}}